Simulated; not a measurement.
{"formula": "La0.625Y0.375VO3", "space_group": "P2_1/c", "property": "random alloy", "of": {"alloy": "La1-xYxVO3", "x": 0.375}, "method": {"name": "r²SCAN+U (U = 1 eV on V) on a special quasirandom cell of 80 atoms, at 0 K and without the entropy of mixing; the gap is HSE06's without spin–orbit coupling, from that cell's highest filled level to its lowest empty one", "program": "The DFT code, and icet 4.0 for the arrangement", "known_error": "In our tests on seven magnetic oxides of Ti or V, HSE06's gap was 0.9 to 2.2 eV wider than the measured one."}, "notes": ["The gap is that of one small arrangement, whose outermost levels may lie on a few atoms, so it can differ in a larger cell.", "r²SCAN+U can choose the wrong magnetic order for an end member, or give one to a crystal that really has none.", "The formation energy is relative to double hcp La, hcp Y (ferromagnetic in r²SCAN, unlike the real metal; the moments lower that metal by about 40 meV per Y atom), V's fitted energy and O₂'s fitted energy."], "structure": {"cell": {"a": 5.45, "b": 5.561, "c": 9.516, "beta": 124.58}, "sites": [[{"La": 0.625, "Y": 0.375}, "4e", 0.2386, 0.0472, 0.7498], ["V", "2a", 0, 0, 0], ["V", "2d", 0.5, 0, 0.5], ["O", "4e", 0.155, 0.2108, 0.4515], ["O", "4e", 0.2435, 0.7069, 0.4525], ["O", "4e", 0.3442, 0.0258, 0.2549]], "relaxed_in": "r²SCAN+U", "starting_structure": "one between the relaxed LaVO3 and YVO3, both begun in the structure of LaVO3, which is a measured one from the Crystallography Open Database"}, "values": {"band_gap_eV": 2.57, "mixing_energy_meV_per_atom": 17.5, "interaction_parameter_eV_per_shared_site": 0.374, "formation_energy_eV_per_atom": -3.256, "net_spin_moment_μB_per_atom": 0.0, "mean_sizes_of_spin_moments_in_atomic_spheres_μB": {"V": 1.49}, "density_g_per_cm3": 6.13, "volume_Å3_per_atom": 11.87, "volume_above_vegards_law_percent": 0.4}, "ground_state": {"method": "r²SCAN+U", "program": "dft", "energy_above_hull_meV_per_atom": 18}, "notes_on_the_results": {"notes": ["The cell's spins were started in the antiferromagnetic order that was found for LaVO3, with its ions' orbitals filled as in the end members. Another cell, which was started in YVO3's order, gave a mixing energy of 18.6 meV per atom, at x = 0.375. No other start was tried, so a lower state may exist, and a real alloy's spins may be disordered. The mixing energy is taken from each end member's own lowest state, which for YVO3 is ferromagnetic.", "The structure is the supercell's average, in LaVO3's symmetry, and the atoms lie up to 0.15 Å from its sites. A learned potential took the relaxation's first steps, and DFT finished it."]}, "run_times": {"this_property": ["r²SCAN+U single point, 22 runs (20 atoms): from 9 s (36 k-points, light settings) to 75 s (36 k-points, spin-polarised) on 4 vCPUs, summing to 13 min.", "r²SCAN+U single point, 42 runs (spin-polarised): from 11 s (20 atoms, 36 k-points, light settings) to 18 min (80 atoms, 48 k-points) on 16 vCPUs, summing to 57 min.", "r²SCAN+U search for the lowest filling of the orbitals, 6 runs (20 atoms, spin-polarised, light settings): from 95 s (12 k-points) to 5.2 min (18 k-points) on 4 vCPUs, summing to 17 min.", "r²SCAN+U relaxation, 4 runs (20 atoms, 36 k-points, spin-polarised): from 51 s (5 steps) to 4.1 min (14 steps) on 4 vCPUs (Intel Xeon), summing to 7.8 min.", "r²SCAN+U relaxation, 2 runs (20 atoms, 150 k-points, spin-polarised, 2 steps): 4 to 8 s each on one H100 GPU.", "r²SCAN+U relaxation, 9 runs (spin-polarised): from 18 s (20 atoms, 48 k-points, 2 steps) to 19 min (80 atoms, 3×3×3 k-mesh, 5 steps) on 16 vCPUs (AMD EPYC), summing to 36 min.", "r²SCAN+U single point with band energies, 5 runs (spin-polarised): from 21 s (20 atoms, 200 k-points, bands at 24 k-points) to 11 min (80 atoms, 48 k-points, bands at 36 k-points) on 16 vCPUs, summing to 24 min.", "r²SCAN+U single point with band energies, 2 runs (20 atoms, 150 k-points, spin-polarised): 47 s (bands at 30 k-points) and 94 s (bands at 52 k-points) on 4 vCPUs.", "The learned potential PET-OMat, first guess at the structure, which DFT may not use (20 atoms): 10 s on 4 vCPUs (AMD EPYC).", "The learned potential PET-OMat, relaxations of the shaken end members, with the choice of their supercell (80 atoms): 37 s on 4 vCPUs (AMD EPYC).", "icet and the learned potential PET-OMat, search for a special quasirandom structure, and its relaxation to start DFT from (80 atoms): 46 s on 4 vCPUs (AMD EPYC).", "r²SCAN+U relaxation, unconverged, 3 runs (80 atoms, 3×3×3 k-mesh, spin-polarised): from 18 min to 37 min (both of those: 6 steps) on 16 vCPUs (AMD EPYC), summing to 75 min.", "HSE06 single point with band energies (80 atoms, 8 k-points, bands at 1 k-point, spin-polarised): 11 min on 32 vCPUs (AMD EPYC).", "Together these used 60 vCPU-hours and 13 s of an H100.", "Its runs, timed or not, include those on its pure end members."]}}